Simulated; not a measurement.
{"formula": "CaMnBi2", "space_group": "P4/nmm", "property": "surface energy and work function", "of": {"face": "(1 0 0)", "termination": "CaMnBi2, with CaMnBi2 at 2.24 Å beneath it as cut"}, "method": {"name": "r²SCAN+rVV10 on a slab", "program": "dft", "known_error": "In our r²SCAN tests on four faces of Fe and Ni, work functions were 0.25 to 1.0 eV too low, and Fe's mean surface energy matched measurement; other magnets' are untested."}, "notes": ["The slab was started in the crystal's magnetic order, and no other was tried at the face.", "The surface stress is rough: in our test on one face of a metal, it went from 0.8 to 1.9 N/m with the mesh and the thickness.", "The moments are sizes, for each element's outermost atoms, however deep those lie. Each is within a sphere whose radius is about 0.4 of its atom's shortest bond, so a change in that bond at the face changes the value by that alone.", "The slab is bare and stoichiometric. A learned potential (PET-OMat) chose its cut and starting positions, from which r²SCAN+rVV10 relaxed it, with its middle held. A reconstruction may have been missed, and no other thickness was tried.", "The values leave out spin–orbit coupling.", "The remaining notes are on the crystal's structure and ground state.", "r²SCAN+rVV10 can give a metal moments that are too large, or that the real one lacks, and can choose the wrong order."], "values": {"surface_energy_J_per_m2": 0.77, "work_function_eV": 3.88, "tensile_surface_stress_averaged_over_directions_N_per_m": 0.6, "outer_atoms_move_out_from_slab_middle_A": {"Ca": -0.21, "Mn": -0.43, "Bi": 0.19}, "moment_within_spheres_of_topmost_atoms_μB": {"Mn": 4.21}, "their_moment_within_spheres_in_the_crystal_μB": {"Mn": 4.23}}, "structure": {"origin_choice": 2, "cell": {"a": 4.472, "c": 11.052}, "sites": [["Ca", "2c", 0.25, 0.25, 0.2696], ["Mn", "2a", 0.75, 0.25, 0], ["Bi", "2b", 0.75, 0.25, 0.5], ["Bi", "2c", 0.25, 0.25, 0.8404]], "relaxed_in": "r²SCAN+rVV10", "starting_structure": "a measured one from the Crystallography Open Database", "slab": {"atoms": 24, "thickness_A": 13.4, "surface_cell": {"a": 4.47, "b": 11.05, "gamma": 90.0}}}, "ground_state": {"method": "r²SCAN+rVV10", "program": "dft", "energy_above_hull_meV_per_atom": 0, "magnetic_order": "antiferromagnetic"}, "notes_on_the_results": {"notes": ["The slab has a gap of 0.18 eV, at whose middle the Fermi level is taken.", "The cut breaks 12.1 Ca–Bi (3.39 Å), 4.0 Bi–Bi (3.16 Å), 4.0 Ca–Mn (3.73 Å), 4.0 Mn–Bi (2.85 Å) and 4.0 Mn–Mn (3.16 Å) bonds per nm², for the two new faces together.", "The remaining notes are on the crystal's structure and ground state.", "Spin–orbit coupling takes the ground state's density of states at the Fermi level from 0.23 to 0.31 per eV per atom."]}, "run_times": {"this_property": ["The learned potential PET-OMat, first guess at the structure, which DFT may not use (8 atoms): 8 s on 4 vCPUs (AMD EPYC).", "The learned potential PET-OMat, screening and relaxations of candidate slabs, 3 runs (at most 96 atoms): from 34 s (1 face) to 5.0 min (12 faces) on 16 vCPUs (AMD EPYC), summing to 6.1 min.", "r²SCAN+rVV10 relaxation in a fixed cell, 4 runs (spin-polarised, cell with vacuum): from 27 s (8 atoms, 81 k-points, 4 steps) to 2.6 min (16 atoms, 45 k-points, 6 steps) on 16 vCPUs, summing to 6.8 min.", "r²SCAN+rVV10 single point, 8 runs (spin-polarised): from 19 s (8 atoms, 169 k-points, cell with vacuum) to 2.0 min (24 atoms, 65 k-points, cell with vacuum) on 16 vCPUs, summing to 8.2 min.", "r²SCAN+rVV10 single point with band energies, 2 runs (24 atoms, bands at 21 k-points, spin-polarised, cell with vacuum): 2.3 min (65 k-points) and 3.0 min (52 k-points) on 16 vCPUs (Intel Xeon).", "Together these used 7.1 vCPU-hours.", "These runs were for 4 cuts of its faces together."]}}